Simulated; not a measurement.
{"formula": "Ti5Pd6Al", "space_group": "Immm", "property": "Bader charges", "method": {"name": "r²SCAN, with Bader's analysis of the density", "program": "our DFT code", "known_error": "In our tests on over 100 crystals, our DFT code's and VASP's mean charges of an element differed by 0.01 e in the median, and by about 0.3 e at most, in perchlorates, where our DFT code's match a calculation with all the electrons."}, "notes": ["Sites are numbered by element in the order of the structure's list, and are given only where an element's atoms differ by 0.05 e or more.", "A Bader charge is not an oxidation state: in a salt it's usually smaller, and in an alloy it also counts how the atoms share the space.", "Our own script averages the atoms' charges, and gives any maximum of the density on a bond between two like atoms of a non-metal or metalloid to those atoms.", "Electrons between the atoms, as in an electride, count as an atom's unless the density has a maximum there.", "The remaining notes are on the crystal's structure and ground state.", "r²SCAN can give a metal moments that are too large, or that the real one lacks, and can choose the wrong order."], "caution": "The crystal's structure or ground state is in some doubt; see the notes after the results.", "structure": {"cell": {"a": 4.132, "b": 7.266, "c": 12.234}, "sites": [["Ti", "2a", 0, 0, 0], ["Ti", "4i", 0, 0, 0.3175], ["Ti", "4j", 0.5, 0, 0.1516], ["Pd", "4h", 0, 0.2186, 0.5], ["Pd", "8l", 0, 0.2665, 0.1667], ["Al", "2d", 0.5, 0, 0.5]], "relaxed_in": "r²SCAN", "starting_structure": "a calculated one from the Alexandria database"}, "values": {"mean_charges_e": {"Ti": 1.3, "Pd": -1.36, "Al": 1.66}, "charges_of_unlike_sites_e": {"Ti1": 1.18, "Ti2": 1.43, "Ti3": 1.23, "Pd1": -1.42, "Pd2": -1.33}, "mean_basin_volumes_Å3": {"Ti": 10.7, "Pd": 20.5, "Al": 7.2}}, "ground_state": {"method": "r²SCAN", "program": "our DFT code", "energy_above_hull_meV_per_atom": 13, "magnetic_order": "ferromagnetic", "kind_of_order_is_decided_in_this_method": false}, "notes_on_the_results": {"notes": ["The remaining notes are on the crystal's structure and ground state.", "The magnetic order is undecided, since the lowest states are too close to rank with confidence."]}, "run_times": {"this_property": ["Our DFT code, r²SCAN single point with Bader charges (12 atoms, 480 k-points, spin-polarised): 73 s on 16 vCPUs (Intel Xeon)."]}}